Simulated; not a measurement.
{"series": "Permittivity and gap: rutile TiO₂ with 1 M for Ti and 1 O vacancy in 12 formula units, in the lowest arrangement found, stress-free", "what_changes": "M", "about": "These values are gathered from the members' own records, and the series may have further members that aren't given here. A pair of members is compared in the methods that have both. The methods disagree on it if two put it in opposite orders, each by more than any stated margin, and it's otherwise too close to tell if one is within that margin. Signs are counted likewise. A percentage is null where the mean size is within the margin. Agreement between methods doesn't show that they're right.", "quantities": [{"quantity": "1000 over the mean static permittivity", "methods_and_checks": ["DFT in VASP at 0 K, in small ordered cells, from structures that the learned potential PET-MAD proposed. Each functional has its own relaxations. A ferroelectric cell's permittivity is that of one frozen domain. So a dopant or strain that makes it more polar can lower it here, and yet raise it at room temperature, by bringing the Curie point nearer. No such permittivity has a check against measurements. Of the checks against measurements that bear on such cells, r²SCAN+rVV10 passed 1 and missed 3, as the members' records say. It missed the check of changes with doping and alloying. A doped cell is one arrangement in one shape of cell, either of which can decide the sign of a change. Undoped rutile TiO₂ is much too soft here. Its permittivity in r²SCAN+rVV10 is about 270 along a and 440 along c, against a measured 90 and 167 at room temperature, and 115 and 251 at 4 K (Samara and Peercy). So it probably turns polar too readily with strain or dopants. In PBEsol even the stress-free crystal distorts, by its vibration at (½, ½, ¼), which the real one doesn't."], "members": [{"member": "Ba", "note": "By formal charges, its ions' shifts give a polarisation in µC/cm² of 20.2 in r²SCAN+rVV10, 20.6 in PBEsol and 20 in the LDA. Its own record lists a doubt.", "r²SCAN+rVV10": 13.5, "PBEsol": 12.6, "LDA": 12.4}, {"member": "Be", "note": "By formal charges, its ions' shifts give a polarisation in µC/cm² of 12.9 in r²SCAN+rVV10, 14.7 in PBEsol and 11.4 in the LDA. Its own record lists a doubt.", "r²SCAN+rVV10": 8.2, "PBEsol": 6.6, "LDA": 9.5}, {"member": "Ca", "note": "By formal charges, its ions' shifts give a polarisation in µC/cm² of 15.9 in r²SCAN+rVV10, 19.4 in PBEsol and 16.6 in the LDA. Its own record lists a doubt.", "PBEsol": 6.3, "LDA": 6.9}, {"member": "Mg", "note": "By formal charges, its ions' shifts give a polarisation in µC/cm² of 10.7 in r²SCAN+rVV10, 15.7 in PBEsol and 11.8 in the LDA. Its own record lists a doubt.", "r²SCAN+rVV10": 5.5, "PBEsol": 5.5, "LDA": 6.5}, {"member": "Pb", "note": "By formal charges, its ions' shifts give a polarisation in µC/cm² of 15.1 in r²SCAN+rVV10, 16 in PBEsol and 16.6 in the LDA. Its own record lists a doubt.", "r²SCAN+rVV10": 9.3, "PBEsol": 8.1, "LDA": 6.7}, {"member": "Sr", "note": "By formal charges, its ions' shifts give a polarisation in µC/cm² of 53.1 in r²SCAN+rVV10, 54 in PBEsol and 55 in the LDA. The rutile cell is at the edge of what counts as that phase, since in r²SCAN+rVV10, PBEsol and the LDA its bonds or its shape have changed by more than the search itself allowed. Its own record lists a doubt.", "r²SCAN+rVV10": 16.2, "PBEsol": 15.6, "LDA": 16.1}, {"member": "Zn", "note": "By formal charges, its ions' shifts give a polarisation in µC/cm² of 10.4 in r²SCAN+rVV10, 14.3 in PBEsol and 11.6 in the LDA. Its own record lists a doubt.", "r²SCAN+rVV10": 5.6, "LDA": 6.2}]}, {"quantity": "the permittivity between fields of ±1 MV/cm along the most polarisable axis", "methods_and_checks": ["DFT in VASP at 0 K, in small ordered cells, from structures that the learned potential PET-MAD proposed. Each functional has its own relaxations. Of the checks against measurements that bear on such cells, r²SCAN+rVV10 passed none and missed 1, as the members' records say. A doped cell is one arrangement in one shape of cell, either of which can decide the sign of a change."], "members": [{"member": "Ba", "note": "The field switches it in the LDA. Its own record lists a doubt.", "r²SCAN+rVV10": 125.0, "PBEsol": 188.0, "LDA": 187.0}, {"member": "Be", "note": "Its own record lists a doubt.", "r²SCAN+rVV10": 150.0, "PBEsol": 189.0, "LDA": 139.0}, {"member": "Ca", "note": "The field switches it in PBEsol. Its own record lists a doubt.", "r²SCAN+rVV10": 190.0, "PBEsol": 235.0, "LDA": 169.0}, {"member": "Mg", "note": "The field switches it in PBEsol. Its own record lists a doubt.", "r²SCAN+rVV10": 216.0, "PBEsol": 273.0, "LDA": 196.0}, {"member": "Pb", "note": "The field switches it in PBEsol. Its own record lists a doubt.", "r²SCAN+rVV10": 185.0, "PBEsol": 218.0, "LDA": 183.0}, {"member": "Sr", "note": "The rutile cell is at the edge of what counts as that phase, since in r²SCAN+rVV10, PBEsol and the LDA its bonds or its shape have changed by more than the search itself allowed. Its own record lists a doubt.", "r²SCAN+rVV10": 67.8, "PBEsol": 67.5, "LDA": 63.1}, {"member": "Zn", "note": "Its own record lists a doubt.", "r²SCAN+rVV10": 208.0, "PBEsol": 258.0, "LDA": 189.0}], "agreement": {"margin": 5.9, "all methods": {"on_each_member's_sign": {"agree": 7, "disagree": 0}, "on_each_pair's_order": {"agree": 16, "disagree": 3, "too_close_to_tell": 2}}, "PBEsol against r²SCAN+rVV10": {"on_each_member's_sign": {"agree": 7, "disagree": 0}, "on_each_pair's_order": {"agree": 19, "disagree": 0, "too_close_to_tell": 2}, "mean_difference": 41.0, "mean_absolute_difference_as_percent_of_the_mean_size": 25.2, "mean_absolute_difference_in_changes_between_members_as_percent_of_their_mean_size": 38.3}, "LDA against r²SCAN+rVV10": {"on_each_member's_sign": {"agree": 7, "disagree": 0}, "on_each_pair's_order": {"agree": 16, "disagree": 2, "too_close_to_tell": 3}, "mean_difference": -2.24, "mean_absolute_difference_as_percent_of_the_mean_size": 12.2, "mean_absolute_difference_in_changes_between_members_as_percent_of_their_mean_size": 46.0}}}, {"quantity": "the gap, in eV", "methods_and_checks": ["DFT in VASP at 0 K, in small ordered cells, from structures that the learned potential PET-MAD proposed. Each functional has its own relaxations, but for the hybrids and any G₀W₀, which are on the r²SCAN+rVV10 structures. Of the checks against measurements that bear on such cells, HSE06 passed 1 and missed none, as the members' records say. A doped cell is one arrangement in one shape of cell, either of which can decide the sign of a change."], "members": [{"member": "Ba", "note": "Its own record lists a doubt.", "r²SCAN+rVV10": 2.56, "PBEsol": 2.2, "LDA": 2.17, "HSE06": 3.79, "dielectric-dependent hybrid": 3.61}, {"member": "Be", "note": "Its own record lists a doubt.", "r²SCAN+rVV10": 2.41, "PBEsol": 2.06, "LDA": 2.0, "HSE06": 3.61, "dielectric-dependent hybrid": 3.4}, {"member": "Ca", "note": "Its own record lists a doubt.", "r²SCAN+rVV10": 2.41, "PBEsol": 2.1, "LDA": 2.03, "HSE06": 3.62, "dielectric-dependent hybrid": 3.4}, {"member": "Mg", "note": "Its own record lists a doubt.", "r²SCAN+rVV10": 2.38, "PBEsol": 2.07, "LDA": 2.01, "HSE06": 3.58, "dielectric-dependent hybrid": 3.35}, {"member": "Pb", "note": "Its own record lists a doubt.", "r²SCAN+rVV10": 2.4, "PBEsol": 2.08, "LDA": 1.97, "HSE06": 3.34, "dielectric-dependent hybrid": 3.2}, {"member": "Sr", "note": "The rutile cell is at the edge of what counts as that phase, since in r²SCAN+rVV10, PBEsol and the LDA its bonds or its shape have changed by more than the search itself allowed. Its own record lists a doubt.", "r²SCAN+rVV10": 2.66, "PBEsol": 2.32, "LDA": 2.25, "HSE06": 3.85, "dielectric-dependent hybrid": 3.71}, {"member": "Zn", "note": "Its own record lists a doubt.", "r²SCAN+rVV10": 2.41, "PBEsol": 2.09, "LDA": 2.04, "HSE06": 3.61, "dielectric-dependent hybrid": 3.35}], "agreement": {"margin": 0.02, "all methods": {"on_each_member's_sign": {"agree": 7, "disagree": 0}, "on_each_pair's_order": {"agree": 11, "disagree": 1, "too_close_to_tell": 9}}, "PBEsol against r²SCAN+rVV10": {"on_each_member's_sign": {"agree": 7, "disagree": 0}, "on_each_pair's_order": {"agree": 12, "disagree": 0, "too_close_to_tell": 9}, "mean_difference": -0.33, "mean_absolute_difference_as_percent_of_the_mean_size": 13.4, "mean_absolute_difference_in_changes_between_members_as_percent_of_their_mean_size": 21.6}, "LDA against r²SCAN+rVV10": {"on_each_member's_sign": {"agree": 7, "disagree": 0}, "on_each_pair's_order": {"agree": 12, "disagree": 0, "too_close_to_tell": 9}, "mean_difference": -0.394, "mean_absolute_difference_as_percent_of_the_mean_size": 16.0, "mean_absolute_difference_in_changes_between_members_as_percent_of_their_mean_size": 25.0}, "HSE06 against r²SCAN+rVV10": {"on_each_member's_sign": {"agree": 7, "disagree": 0}, "on_each_pair's_order": {"agree": 14, "disagree": 0, "too_close_to_tell": 7}, "mean_difference": 1.17, "mean_absolute_difference_as_percent_of_the_mean_size": 47.4, "mean_absolute_difference_in_changes_between_members_as_percent_of_their_mean_size": 78.4}, "dielectric-dependent hybrid against r²SCAN+rVV10": {"on_each_member's_sign": {"agree": 7, "disagree": 0}, "on_each_pair's_order": {"agree": 13, "disagree": 0, "too_close_to_tell": 8}, "mean_difference": 0.97, "mean_absolute_difference_as_percent_of_the_mean_size": 39.4, "mean_absolute_difference_in_changes_between_members_as_percent_of_their_mean_size": 85.3}}}]}